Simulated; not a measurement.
{"formula": "Mg8Mn3O11", "space_group": "R-3m", "property": "infrared spectrum", "method": {"name": "r²SCAN+U (U = 1.7 eV on Mn), from the harmonic vibrations at Γ and the Born charges, with those charges from Berry phases, and with the electronic permittivity in HSE06", "program": "dft", "known_error": "In our tests of r²SCAN on 200 measured infrared and Raman lines of 41 crystals, half of the frequencies were within 1.6% and nine in ten within 7%, soft ones worst, but no intensity was compared with a measurement; none of those tests was on a magnet."}, "notes": ["In our tests HSE06's electronic permittivity was 5% below the measured one in MnO, and 7 to 25% below PBEsol+U's in four oxides.", "By symmetry, the optical modes are 10A1g + 10Eg, seen in Raman spectra alone; and 11A2u + 11Eu, seen in infrared spectra alone.", "Only a few kinds of bond are examined in naming a mode's motion, so it may also stretch others.", "The magnetic order has less symmetry than the atoms, and the modes are averaged over its domains, so any splitting that it causes is left out.", "The lines are at their harmonic, transverse frequencies. Stability away from Γ wasn't calculated. Intensities are areas, averaged over directions and for a mole of the formula as it's written. A relative one has the largest as 100, and is null where symmetry forbids the line. Brackets give the direction of the field that is absorbed. Only the main shares of the kinetic energy are given.", "The remaining notes are on the crystal's structure and ground state.", "A non-collinear magnetic order, of which none was calculated, may be lower.", "In our tests on oxides of divalent Mn or Ni, the gap in r²SCAN with a U was mostly too narrow, by up to 1.8 eV.", "r²SCAN+U can choose the wrong magnetic order, or give one to a crystal that really has none."], "caution": "Some of these results are doubtful; see the notes after them.", "values": {"infrared_active_lines": 22, "strongest_line_cm-1": 374, "its_intensity_km_per_mol": 3466, "total_intensity_km_per_mol": 13765, "highest_polar_longitudinal_frequency_cm-1": 697, "lines": [{"frequency_cm-1": 58, "symmetry": "Eg", "relative_intensity": null, "raman_active": true, "kinetic_energy": "Mn 43%, Mg 28%, O 28%"}, {"frequency_cm-1": 59, "symmetry": "Eu (⊥ c)", "relative_intensity": 0, "raman_active": false, "kinetic_energy": "Mg 41%, O 33%, Mn 26%"}, {"frequency_cm-1": 107, "symmetry": "Eu (⊥ c)", "relative_intensity": 0, "raman_active": false, "kinetic_energy": "Mn 59%, Mg 22%, O 19%"}, {"frequency_cm-1": 108, "symmetry": "A1g", "relative_intensity": null, "raman_active": true, "kinetic_energy": "Mn 42%, O 30%, Mg 28%"}, {"frequency_cm-1": 113, "symmetry": "A2u (∥ c)", "relative_intensity": 0, "raman_active": false, "kinetic_energy": "Mg 40%, O 34%, Mn 26%"}, {"frequency_cm-1": 117, "symmetry": "Eg", "relative_intensity": null, "raman_active": true, "kinetic_energy": "Mg 54%, O 36%"}, {"frequency_cm-1": 149, "symmetry": "Eu (⊥ c)", "relative_intensity": 6, "raman_active": false, "kinetic_energy": "Mn 53%, Mg 30%, O 17%"}, {"frequency_cm-1": 154, "symmetry": "Eg", "relative_intensity": null, "raman_active": true, "kinetic_energy": "Mg 42%, Mn 35%, O 23%"}, {"frequency_cm-1": 199, "symmetry": "Eu (⊥ c)", "relative_intensity": 4, "raman_active": false, "kinetic_energy": "Mg 63%, O 29%"}, {"frequency_cm-1": 203, "symmetry": "A2u (∥ c)", "relative_intensity": 0, "raman_active": false, "kinetic_energy": "Mn 48%, O 27%, Mg 25%"}, {"frequency_cm-1": 208, "symmetry": "Eg", "relative_intensity": null, "raman_active": true, "kinetic_energy": "Mg 62%, O 31%"}, {"frequency_cm-1": 214, "symmetry": "Eu (⊥ c)", "relative_intensity": 0, "raman_active": false, "kinetic_energy": "Mg 57%, O 26%, Mn 17%"}, {"frequency_cm-1": 233, "symmetry": "A1g", "relative_intensity": null, "raman_active": true, "kinetic_energy": "Mg 56%, O 39%"}, {"frequency_cm-1": 246, "symmetry": "Eg", "relative_intensity": null, "raman_active": true, "kinetic_energy": "Mg 80%, O 18%"}, {"frequency_cm-1": 298, "symmetry": "A2u (∥ c)", "relative_intensity": 17, "raman_active": false, "kinetic_energy": "Mn 46%, O 35%, Mg 19%"}, {"frequency_cm-1": 309, "symmetry": "A1g", "relative_intensity": null, "raman_active": true, "kinetic_energy": "Mg 41%, O 29%, Mn 29%"}, {"frequency_cm-1": 330, "symmetry": "Eu (⊥ c)", "relative_intensity": 51, "raman_active": false, "kinetic_energy": "O 92%"}, {"frequency_cm-1": 332, "symmetry": "Eg", "relative_intensity": null, "raman_active": true, "kinetic_energy": "O 94%"}, {"frequency_cm-1": 337, "symmetry": "Eu (⊥ c)", "relative_intensity": 11, "raman_active": false, "kinetic_energy": "O 87%"}, {"frequency_cm-1": 341, "symmetry": "Eg", "relative_intensity": null, "raman_active": true, "kinetic_energy": "O 75%, Mg 24%", "motion": "stretches Mg–O"}, {"frequency_cm-1": 347, "symmetry": "Eu (⊥ c)", "relative_intensity": 0, "raman_active": false, "kinetic_energy": "O 64%, Mg 35%", "motion": "stretches Mg–O"}, {"frequency_cm-1": 350, "symmetry": "Eg", "relative_intensity": null, "raman_active": true, "kinetic_energy": "O 65%, Mg 35%", "motion": "stretches Mg–O"}, {"frequency_cm-1": 356, "symmetry": "A2u (∥ c)", "relative_intensity": 93, "raman_active": false, "kinetic_energy": "O 57%, Mg 41%", "motion": "stretches Mg–O"}, {"frequency_cm-1": 365, "symmetry": "Eu (⊥ c)", "relative_intensity": 12, "raman_active": false, "kinetic_energy": "O 76%, Mg 24%", "motion": "stretches Mg–O"}, {"frequency_cm-1": 374, "symmetry": "Eg", "relative_intensity": null, "raman_active": true, "kinetic_energy": "O 66%, Mg 34%", "motion": "stretches Mg–O"}, {"frequency_cm-1": 374, "symmetry": "Eu (⊥ c)", "relative_intensity": 100, "raman_active": false, "kinetic_energy": "O 64%, Mg 36%", "motion": "stretches Mg–O"}, {"frequency_cm-1": 375, "symmetry": "Eg", "relative_intensity": null, "raman_active": true, "kinetic_energy": "O 63%, Mg 37%", "motion": "stretches Mg–O"}, {"frequency_cm-1": 377, "symmetry": "Eu (⊥ c)", "relative_intensity": 76, "raman_active": false, "kinetic_energy": "O 62%, Mg 38%", "motion": "stretches Mg–O"}, {"frequency_cm-1": 404, "symmetry": "A2u (∥ c)", "relative_intensity": 24, "raman_active": false, "kinetic_energy": "Mg 60%, O 32%"}, {"frequency_cm-1": 420, "symmetry": "A1g", "relative_intensity": null, "raman_active": true, "kinetic_energy": "Mg 56%, O 36%"}, {"frequency_cm-1": 449, "symmetry": "A2u (∥ c)", "relative_intensity": 0, "raman_active": false, "kinetic_energy": "Mg 54%, Mn 24%, O 22%", "motion": "stretches Mn–O"}, {"frequency_cm-1": 483, "symmetry": "A1g", "relative_intensity": null, "raman_active": true, "kinetic_energy": "Mg 62%, O 30%"}, {"frequency_cm-1": 565, "symmetry": "A1g", "relative_intensity": null, "raman_active": true, "kinetic_energy": "O 95%"}, {"frequency_cm-1": 566, "symmetry": "A2u (∥ c)", "relative_intensity": 0, "raman_active": false, "kinetic_energy": "O 97%"}, {"frequency_cm-1": 588, "symmetry": "A2u (∥ c)", "relative_intensity": 3, "raman_active": false, "kinetic_energy": "O 85%", "motion": "stretches Mg–O"}, {"frequency_cm-1": 611, "symmetry": "A1g", "relative_intensity": null, "raman_active": true, "kinetic_energy": "O 62%, Mg 36%", "motion": "stretches Mg–O"}, {"frequency_cm-1": 635, "symmetry": "A1g", "relative_intensity": null, "raman_active": true, "kinetic_energy": "O 59%, Mg 39%", "motion": "stretches Mg–O"}, {"frequency_cm-1": 638, "symmetry": "A2u (∥ c)", "relative_intensity": 0, "raman_active": false, "kinetic_energy": "O 60%, Mg 37%", "motion": "stretches Mg–O and Mn–O"}, {"frequency_cm-1": 652, "symmetry": "A2u (∥ c)", "relative_intensity": 0, "raman_active": false, "kinetic_energy": "O 60%, Mg 39%", "motion": "stretches Mg–O"}, {"frequency_cm-1": 677, "symmetry": "A1g", "relative_intensity": null, "raman_active": true, "kinetic_energy": "O 60%, Mg 40%", "motion": "stretches Mg–O"}, {"frequency_cm-1": 681, "symmetry": "A1g", "relative_intensity": null, "raman_active": true, "kinetic_energy": "O 60%, Mg 40%", "motion": "stretches Mg–O"}, {"frequency_cm-1": 689, "symmetry": "A2u (∥ c)", "relative_intensity": 0, "raman_active": false, "kinetic_energy": "O 60%, Mg 40%", "motion": "stretches Mg–O"}]}, "structure": {"cell": {"a": 3.013, "c": 81.915}, "sites": [["Mg", "6c", 0, 0, 0.1814], ["Mg", "6c", 0, 0, 0.2728], ["Mg", "6c", 0, 0, 0.3643], ["Mg", "6c", 0, 0, 0.4557], ["Mn", "3a", 0, 0, 0], ["Mn", "6c", 0, 0, 0.0914], ["O", "3b", 0, 0, 0.5], ["O", "6c", 0, 0, 0.0457], ["O", "6c", 0, 0, 0.1372], ["O", "6c", 0, 0, 0.2254], ["O", "6c", 0, 0, 0.3168], ["O", "6c", 0, 0, 0.4083]], "relaxed_in": "r²SCAN+U (U = 1.7 eV on Mn)", "starting_structure": "a calculated one from the Materials Project"}, "ground_state": {"method": "r²SCAN+U", "program": "dft", "energy_above_hull_meV_per_atom": 14, "magnetic_order": "antiferromagnetic"}, "notes_on_the_results": {"notes": ["The second strongest line, at 356 cm⁻¹, is 93% as strong as the strongest, so a small error could make them change places.", "The Born charges, as means over directions and each element's atoms, are 2.07 for Mg, 2.19 for Mn and −2.10 for O."]}, "run_times": {"this_property": ["r²SCAN+U finite-difference Γ-point phonons with their ground state (44 atoms, 64 k-points, spin-polarised): 24 min on 16 vCPUs (AMD EPYC).", "r²SCAN+U single point with Berry-phase polarisation, 16 runs (44 atoms, 320 k-points, spin-polarised): 2.2 to 7.4 min each on 16 vCPUs, summing to 61 min.", "r²SCAN+U single point with Berry-phase polarisation, 13 runs (44 atoms, 320 k-points, spin-polarised): 2.5 to 5.2 min each on 32 vCPUs, summing to 48 min.", "r²SCAN+U single point with Berry-phase polarisation, 16 runs (44 atoms, 320 k-points, spin-polarised): 9 to 16 s each on one H100 GPU, summing to 3.4 min.", "HSE06 single point (44 atoms, 15 k-points, spin-polarised): 52 s on 16 vCPUs (AMD EPYC).", "HSE06 DFPT permittivity and Born charges with their ground state (44 atoms, 15 k-points, further k-points of its own for the field's response, spin-polarised): 17 min on 32 vCPUs (Intel Xeon).", "Together these used 58 vCPU-hours and 3.4 min of an H100."]}}